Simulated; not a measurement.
{"formula": "Sr6CaH12", "space_group": "R-3", "property": "band gap", "method": {"name": "HSE06, without phonons or spin–orbit coupling", "program": "dft", "known_error": "In our tests HSE06 closed several narrow gaps, of up to 0.3 eV, and an optical one of 0.75 eV. A zero can also be false where the real crystal has a lower symmetry."}, "caution": "The crystal's structure or ground state is in some doubt; see the notes after the results.", "structure": {"cell": {"a": 10.827, "c": 10.088}, "sites": [["Sr", "18f", 0.0522, 0.25, 0.6563], ["Ca", "3a", 0, 0, 0], ["H", "18f", 0.0439, 0.2393, 0.4087], ["H", "18f", 0.045, 0.2148, 0.9042]], "relaxed_in": "r²SCAN", "starting_structure": "a calculated one from the Alexandria database"}, "values": {"band_gap_eV": 0.0}, "ground_state": {"method": "r²SCAN", "program": "dft", "energy_above_hull_meV_per_atom": 60, "band_gap_eV": 0.0, "magnetic_order": "ferromagnetic"}, "notes_on_the_results": {"notes": ["It isn't counted as a half-metal in HSE06: the minority spin has a gap of 3.14 eV, but the Fermi level lies at or beyond its upper edge.", "The remaining notes are on the crystal's structure and ground state.", "DFT often gives a metal weak moments that the real one lacks, so this one's may not be real.", "The ground state's Fermi level lies about 0.6 eV above a gap of about 2.3 eV, with 2 electrons between them for every 19 atoms."]}, "run_times": {"this_property": ["HSE06 single point with band energies (19 atoms, 54 k-points, bands at 5 k-points, spin-polarised): 90 s on 16 vCPUs (Intel Xeon)."]}}